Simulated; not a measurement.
{"formula": "AgSn3Se4", "space_group": "Cmmm", "property": "electric field gradients and quadrupole couplings", "method": {"name": "r²SCAN+rVV10", "program": "dft", "known_error": "In our tests on 74 crystals, 83 quadrupole couplings of various elements lay typically 10% from the measured ones, and within 25% four times in five, though small ones can be far off."}, "notes": ["The gradients are for atoms at rest. Vzz is the tensor's principal value of largest size. A site's number counts its element's sites in the structure's order.", "Spin–orbit coupling is left out, which can move the gradients at and beside Sn. In our tests it moved some heavy elements' by next to nothing, and Bi's in Bi₂Se₃ by over half."], "caution": "Some of these results are doubtful; see the notes after them.", "structure": {"cell": {"a": 8.216, "b": 11.621, "c": 4.141}, "sites": [["Ag", "2a", 0, 0, 0], ["Sn", "2b", 0.5, 0, 0], ["Sn", "4f", 0.25, 0.25, 0.5], ["Se", "4h", 0.2428, 0, 0.5], ["Se", "4i", 0, 0.2459, 0]], "relaxed_in": "r²SCAN+rVV10", "starting_structure": "a calculated one from the Alexandria database"}, "values": {"sites": {"Ag": {"Vzz_1e21_V_per_m2": -0.5, "asymmetry": 0.82, "Vzz_axis": "along c"}, "Sn1": {"Vzz_1e21_V_per_m2": 0.93, "asymmetry": 0.68}, "Sn2": {"Vzz_1e21_V_per_m2": -2.03, "asymmetry": 0.06}, "Se1": {"Vzz_1e21_V_per_m2": 3.96, "asymmetry": 0.45}, "Se2": {"Vzz_1e21_V_per_m2": -3.15, "asymmetry": 0.25}}}, "ground_state": {"method": "r²SCAN+rVV10", "program": "dft", "energy_above_hull_meV_per_atom": 37, "magnetic_order": "none"}, "notes_on_the_results": {"notes": ["At Ag, a coarser mesh of k-points changes the gradient by 11%.", "By Löwdin's projections, Ag's d orbitals hold 9.88 electrons, and dxy + dx²−y² − (dxz + dyz)/2 − dz² is 0.00, with z along the axis of Vzz. These counts move charge from anions to cations, so they compare only between sites with like neighbours, and to about 0.03 electron. A positive imbalance makes Vzz more positive, but uneven p orbitals, which aren't counted, often outweigh it.", "At Sn1, Sn2, Se1 and Se2, a coarser mesh of k-points may change the gradient by up to a quarter, or by 0.04 × 10²¹ V/m² where it is small.", "Where the asymmetry is near 1, Vzz's sign and axis say little."]}, "run_times": {"this_property": ["r²SCAN+rVV10 single point with electric field gradients, 2 runs (8 atoms): 15 s (960 k-points) and 23 s (2,000 k-points) on 16 vCPUs (AMD EPYC).", "r²SCAN+rVV10 single point (8 atoms, 432 k-points): 32 s on 4 vCPUs (AMD EPYC).", "Together these used 12 vCPU-minutes."]}}